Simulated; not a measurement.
{"formula": "DyPN2", "space_group": "Pmmn", "property": "band gap", "method": {"name": "HSE06, without phonons or spin–orbit coupling", "program": "our DFT code", "known_error": "In our tests on six semiconductors with 4f electrons in the core, HSE06's gap was narrower than the measured one, mostly an edge of absorption, by 0.35 eV on average and by up to 0.6."}, "notes": ["HSE06's band edges were sought on its k-mesh, at points where the ground state's bands lie at or near their edges, and where its own levels pointed to a narrower gap. So a place that symmetry doesn't fix is usually taken from those bands, and is only rough.", "Real 4f levels can lie within the gap, and absorb light below it.", "Coordinates of k are in the reciprocal axes of the conventional cell.", "The remaining notes are on the crystal's structure and ground state.", "Dy is calculated as trivalent, with its 4f electrons held in the core, so their moment and levels are left out. Its PAW file is pslibrary's, regenerated with an added f projector that was set by agreement with VASP."], "structure": {"origin_choice": 2, "cell": {"a": 3.589, "b": 5.684, "c": 6.064}, "sites": [["Dy", "2a", 0.25, 0.25, 0.1471], ["P", "2a", 0.25, 0.25, 0.6535], ["N", "4e", 0.25, 0.0181, 0.8008]], "relaxed_in": "r²SCAN", "starting_structure": "a calculated one from the Alexandria database"}, "values": {"band_gap_eV": 1.72, "gap_type": "indirect", "valence_top_at": "near k = (0, 0.25, 0.5)", "conduction_bottom_at": "near k = (0.48, 0, 0)", "least_direct_gap_eV": 2.93, "least_direct_gap_at": "near k = (0.38, 0, 0)"}, "ground_state": {"method": "r²SCAN", "program": "our DFT code", "energy_above_hull_meV_per_atom": 259, "band_gap_eV": 0.98, "magnetic_order_without_4f_moments": "none"}, "run_times": {"this_property": ["Our DFT code, HSE06 single point with band energies (8 atoms, 128 k-points, bands at 4 k-points): 62 s on 16 vCPUs (Intel Xeon)."]}}